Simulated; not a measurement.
{"fragment": "CH3", "formula": "CH3", "covered_by": "Al*, 19 in the cell, or 16.4 a nm²", "face": "Al₃Sc(111)", "about": "Part of a network of reactions for the thermal atomic layer deposition of Al3Sc on itself. The slab was cut from the crystal at rev-vdW-DF2's lattice (a = 4.094 Å), and is 7.3 Å thick, with its lowest 50% of atoms held and Al and Sc outermost. In rev-vdW-DF2 it had the lowest surface energy of 9 endings of 5 low-index faces that aren't polar, each in its smallest cell, at chemical potentials midway between those of the film's equilibria with its two neighbouring solids. In rev-vdW-DF2's tests of this slab with Cl, CO and an adatom, a finer k-mesh than the energies' moved an energy of adsorption by up to 0.03 eV (2.3%), a wider cell (where the site was the same) by 0.04 eV (2.8%), and more held layers by 0.11 eV (7.6%), where the percentages are of those energies' mean size.", "method": "Plane-wave PAW DFT in our DFT code. rev-vdW-DF2 made the structures and vibrations, from starts that learned potentials proposed, and r²SCAN+rVV10, optB88-vdW and RPBE are single points on those structures. optB88-vdW is close kin to rev-vdW-DF2, so their agreement shows little. RPBE has no dispersion, so it binds large fragments too weakly, to the slab and to each other. A star marks what is adsorbed. Energies are electronic, with no zero-point energy unless they say so. PET-MAD ran with D3 dispersion. The slab is Al48Sc16, with its lowest 32 atoms held, in a cell of 1.16 nm² by 27.5 Å, with a dipole correction. Its k-mesh is 2×2 shifted for structures and 3×3 shifted for energies, which are extrapolated from a Gaussian smearing of 0.2 eV. Each energy had a search for lower electronic states. rev-vdW-DF2's also tested for a magnet, and the other methods have spin only where it found one. In a bond or a structure the slab's atoms are marked (s) and the layer's (l), and z is from the slab's highest atom under the layer alone. Atoms count as bonded within 1.22 times the sum of their covalent radii plus 0.1 Å, and hollows of different stacking aren't told apart. Wavenumbers are with the slab held still, so by the reduced mass the stretch of a bond to one of its atoms is too low, by up to about half where that atom is much the lighter. The layer is held still too, so the stretch of a heavy atom's bond to one of its light atoms can be several times too low. The layer serves as the surface. Its atoms stay near their places in the lowest arrangement found in which all touch the slab, and none of the slab's moves by over about 1.8 Å. Each energy is taken against that layer alone. Whatever the equation names is added to the whole layer. Whether such a layer would form, or last at a process's temperature, isn't tested here.", "the_layer_alone_in_rev-vdW-DF2": {"copies_by_their_bonds": {"Al to 2 Al and 1 Sc": 5, "Al to 1 Al": 5, "Al to 1 Al and 1 Sc": 4, "Al to 1 Sc": 2, "Al to 3 Al": 2, "Al to 2 Al": 1}, "contacts_of_bonding_length_between_copies": {"Al–Al": 57}}, "known_errors": ["Against 9 binding energies of H, O and small molecules on Ru, Rh and Ir, derived from measurements, the mean absolute error was 0.33 eV (29% of the mean size) in rev-vdW-DF2, 0.49 (43%) in r²SCAN+rVV10, 0.33 (29%) in optB88-vdW and 0.29 (25%) in RPBE. In rev-vdW-DF2, all of them were too strong. RPBE's error is mostly that of NH₃ and two alkanes, which it binds too weakly or not at all. In rev-vdW-DF2, 7 differences between them of over 0.2 eV (0.61 on average) were 25% off, and 100% had the right sign. So rev-vdW-DF2 missed our pass mark (0.2 eV and 25%, with differences under 50% off and 85% right in sign). Trends between faces are barely tested. No measured case had a halogen, a precursor or a large ligand, or was on Mo or a compound.", "That check is of clean faces. Among spectators only two values were checked, water's binding among O on Ru and CO's barrier to burning among O on Rh (with 0.44 of a layer, against the measured 0.5), and the mean absolute error was 0.18 eV (20% of the mean size) in rev-vdW-DF2, 0.33 (37%) in r²SCAN+rVV10, 0.18 (21%) in optB88-vdW and 0.27 (30%) in RPBE. These are too few for a pass.", "A lower arrangement may exist. A fragment that is no step's reactant has seldom had such a start.", "Of 161 random states and tops on covered faces, a search twice as long from another seed found one lower by over 0.1 eV for 29 (18%), by 1.12 eV at most, and only a higher one for 25. It found one for 1 of the 2 that had none.", "In 14 random cases with no spin in the narrower cells, VASP's r²SCAN+rVV10 gave the saddles' heights over their two ends within 0.008 eV of this program's on average (1.0% of their mean size), and 0.04 eV at worst."], "search": "The learned potential PET-MAD relaxed 32 starts, and then 16 changes to the lowest. Another learned potential relaxed the lowest again, with more starts. DFT relaxed 3 of the proposed structures.", "reaction": "CH3(g) → CH3*", "its_energy_eV": {"covered": {"rev-vdW-DF2": -2.64, "r²SCAN+rVV10": -2.29, "optB88-vdW": -2.73, "RPBE": -2.26, "range": "0.47 eV, 19% of their mean size (0.44 eV without RPBE)", "signs": "agree"}, "clean": {"rev-vdW-DF2": -2.17, "r²SCAN+rVV10": -2.07, "optB88-vdW": -2.15, "RPBE": -1.66}}, "rise_from_the_clean_face_eV": {"rev-vdW-DF2": -0.47, "r²SCAN+rVV10": -0.22, "optB88-vdW": -0.59, "RPBE": -0.6, "range": "0.38 eV, 81% of their mean size (0.37 eV without RPBE)", "signs": "agree"}, "in_rev-vdW-DF2": {"bonded": "C to 1 Al", "bonded_on_the_clean_face": "C to 1 Al and 1 Sc; H to 1 Sc", "bonds_to_the_slab_Å": {"C1–Al(l)": [1.97]}, "own_bonds_Å": {"C1–H2": 1.1, "C1–H3": 1.1, "C1–H4": 1.1}, "bader_charge_e": -0.7, "bader_charges_e": {"C1": -0.71, "H2": 0.0, "H3": 0.0, "H4": 0.0}, "work_function_eV": {"the_layer_alone": 4.2, "with_it": 4.25}, "structure_Å": "C1 0.00 0.00 5.76; H2 0.90 0.54 6.09; H3 0.05 -1.03 6.14; H4 -0.88 0.49 6.21; Al(l) -0.14 0.03 3.79"}, "doubts": ["Some of these results are doubtful; see the notes after them."], "notes_on_the_results": {"doubts": ["CH3* moves distant atoms of the slab or the layer by up to 1.17 Å, so its energy may include a change of the face itself."]}, "run_times": ["a search for a fragment's layers with the learned potential PET-MAD (84 atoms): 1,716 s on 16 vCPUs (AMD EPYC).", "anneals by molecular dynamics, and relaxations with a learned potential, and not DFT (83 atoms): 96 s on one shared H100.", "relaxations with a learned potential, and not DFT, 2 runs (83 to 87 atoms): 1 to 16 s each on one shared H100.", "rev-vdW-DF2 relaxation of a slab in our DFT code, 8 runs (83 to 87 atoms): 60 to 316 s each on 16 vCPUs (AMD EPYC, Intel Xeon).", "rev-vdW-DF2 single point on a slab in our DFT code, with a search for lower electronic states, 4 runs (83 to 87 atoms): 43 to 574 s each on 16 vCPUs (AMD EPYC, Intel Xeon).", "a search for a fragment's poses with the learned potential PET-MAD (87 atoms): 247 s on 16 vCPUs (Intel Xeon).", "r²SCAN+rVV10 single point on a slab in our DFT code, with a search for lower electronic states, 2 runs (83 to 87 atoms): 122 to 167 s each on 16 vCPUs (AMD EPYC, Intel Xeon).", "optB88-vdW single point on a slab in our DFT code, with a search for lower electronic states, 2 runs (83 to 87 atoms): 40 to 73 s each on 16 vCPUs (AMD EPYC, Intel Xeon).", "RPBE single point on a slab in our DFT code, with a search for lower electronic states, 2 runs (83 to 87 atoms): 32 to 102 s each on 16 vCPUs (AMD EPYC, Intel Xeon).", "rev-vdW-DF2 force constants of an adsorbate by finite differences in our DFT code (87 atoms): 291 s on 16 vCPUs (Intel Xeon)."]}